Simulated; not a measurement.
{"property": "core-level binding energies and their shifts (XPS)", "surface": "AlN(10-10), with one NH₂ on each top Al and one H on each top N", "species": "What this step leaves on the surface.", "step": "Co-reactant's ligand exchange, on AlN(10-10), with one NH₂ on each top Al and one H on each top N: first AlEt₃ monomer binds at N–H and loses Et as C₂H₆; and in this step NH₃ replaces the grafted group's Et with NH₂, releasing C₂H₆", "equation": "N–AlEt₂* + NH₃ → N–AlEt(NH₂)* + C₂H₆", "notation": "A star marks what is bound to the surface. The atoms before a grafted atom count the surface's hydrogens that its ligands have taken, and it may be bonded to more. Et is ethyl.", "molecules": ["AlEt₃, triethylaluminium", "NH₃, ammonia", "C₂H₆, ethane"], "structure_from": "r²SCAN+rVV10 in our DFT code relaxed it, after a search with a learned potential. In that functional the step's energy is -1.29 eV, where a negative one is downhill. That doesn't show that the step occurs, and the product may have lower forms.", "series": ["Core levels after a step on several surfaces: first AlEt₃ monomer binds at X–H and loses Et as C₂H₆; and in this step NH₃ replaces the grafted group's Et with NH₂, releasing C₂H₆, changing the surface", "Core levels after a step on AlN(10-10), with one NH₂ on each top Al and one H on each top N: first AlL₃ binds at N–H and loses L as HL; and in this step NH₃ replaces the grafted group's L with NH₂, releasing HL, changing the ligand L", "Core levels after a step on AlN(10-10), with one NH₂ on each top Al and one H on each top N: first AlEt₃ monomer binds at N–H and loses Et as C₂H₆; and in this step HY replaces the grafted group's Et with Y, releasing C₂H₆, changing the molecule HY"], "slab": "The slab was cut from the bulk crystal, with 4 bilayers and the same ending on its back. That and the lowest 2 bilayers are held. The best arrangements from annealing with the learned potential PET-MAD-S were at most 0.01 eV lower in DFT. Here its cell has 49 Al, 61 N, 42 H and 2 C in all, on 0.93 nm², which makes 1.08 of the added species per nm².", "definition": "A binding energy is the energy that takes one electron out of that atom's core shell, with the other electrons relaxed and the nuclei held, as in the main line of an X-ray photoelectron spectrum (XPS). It counts from the clean face's vacuum level, with the substrate's own lines held where they are on the clean face, as spectra are aligned in practice. A measured spectrum counts from the sample's Fermi level, and so lies several eV lower, so it's the distances between the lines here, the substrate's included, that compare with one. A shift is this line less the other, so that a positive one is a higher binding energy. Its initial-state part is the change in the depth of the shell's Kohn–Sham level without a hole, and its final-state part is the rest, which is negative where the hole is better screened. Satellites, multiplets and vibrations are left out.", "method": "Plane-wave PAW DFT in VASP 6.6.1, in r²SCAN, HSE06 and PBEsol, all on that one structure, with a cutoff of 450 eV, real-space projectors, Gaussian smearing of 0.05 eV, the Γ point, and the Coulomb kernel cut off across the vacuum. The PAW files are Al_GW, N_GW, H and C. Each energy is the difference of two self-consistent total energies, with and without the hole (ΔSCF). The hole is spherical and has no spin, and the rest of the core is frozen. The runs have no spin. The electron leaves the slab. Our own classical correction turns the thin slab, with a hole in every cell, into a thick solid with one hole. It treats the hole as a charge in a layered dielectric (after Komsa and Pasquarello, Phys. Rev. Lett. 110, 095505, 2013), whose permittivity is the slab's own answer to a field in r²SCAN. With a hole the bands' fillings are held, with few or no empty bands, so VASP's warnings of too few bands and of their order are expected. The energy is minimised until a step gains under 3 meV, or for at most 16 steps (twice, if those still gain over 30), in PBEsol from the ground state's orbitals, and then in each other functional from the last one's. That aims at the state which grows out of the ground state, though where the hole pulls an empty level down, electrons can drift into it. Charges are Bader's, from critic2, and count the hole's own. They're only a rough guide to a shift, since a hole makes its atom's basin swell, and the border between two atoms of one element moves easily. So a species' gain of Bader electrons overstates what the hole draws from the slab, most of all where its atom is bonded to the surface. A bond here is a distance within about 0.4 Å of the sum of two covalent radii. For H that is 0.3 Å, so a line's fragment may be named without an H that bridges to the surface.", "scale": "The calculation gives only differences, so each functional is made to match one measured line of each element, which no shift depends on: Al 2p3/2 at 72.7 eV from the Fermi level in aluminium (as given by Preobrajenski et al., 2021), with HSE06 made to match r²SCAN on AlCl3 gas instead; N 1s at 405.52 eV in NH3 gas (as given by Jana and Herbert, 2023); C 1s at 290.84 eV in CH4 gas (as given by Wang and Chong, 2025). ", "known_errors": "Our lab check was on OH, water and small molecules on oxides, half of them on TiO₂. r²SCAN missed 14 measured shifts between two lines of one element in one sample by 0.30 eV on average, or 11% of their mean size (HSE06 by 0.31 eV and PBEsol by 0.29 eV), and by 1.1 at most, and had the right sign in 14 of the 14 of 0.2 eV or more. It missed 4 distances between lines of unlike elements by 0.34 eV on average, or 0.16% (HSE06 by 0.26 eV and PBEsol by 0.53 eV), and by 0.5 at most. That met our own marks. It had no case like this one, with such a species on this sort of substrate, so these values' errors may be larger. The scale of Al is set in a metallic crystal, and carries over to other materials less well. On such scales r²SCAN's binding energies of gases were off from measurements by -0.1 to +0.1 eV for Sn, -1.2 to -0.3 eV for Ti, -1.1 to -0.3 eV for Cr, +0.3 to +0.4 eV for Fe and +0.2 to +0.9 eV for Co (at most 0.3%), and no other element was tested. A distance between such a line and another element's has that error too, and shifts between like compounds should be surer. On the molecules by which we chose the PAW files, r²SCAN's shifts differed on average from those of all-electron PySCF, whose whole core relaxes, by 0.15 eV for Al (6%; 6 molecules; 0.09 eV in the final-state part alone), 0.04 eV for N (1%; 8 molecules; 0.02 eV in the final-state part alone) and 0.05 eV for C (1%; 10 molecules; 0.03 eV in the final-state part alone). In tests on a few insulators and semiconductors, a line moved by 0.03 eV on average and 0.16 at most with the holes twice as far apart, at the same coverage (21 holes, in PBEsol); by 0.03 eV on average and 0.10 at most with a thicker slab (9 holes, in PBEsol); by 0.01 eV on average and 0.08 at most with a finer k-mesh (15 holes, in PBEsol); by 0.03 eV on average and 0.13 at most with a cutoff of 600 eV and exact projectors (9 holes, in r²SCAN). Between our thin slabs of one compound, the distance of the substrate's own lines from each other varies by up to about 0.4 eV (0.7 in SrTiO₃). No shift of a surface species from a free molecule was checked against measurements, and such a one also has the error of the face's vacuum level. The lines are for this coverage, and include the field of the species in the other cells. In three PBEsol tests outside metals, a quarter of the coverage moved a line by 0.14 to 0.37 eV, or 14 to 27% of the species' change to the vacuum level. A line also depends on its structure: bonds 0.02 Å shorter moved one molecule's Hf 4f by 0.22 eV.", "substrate": {"about": "Its own lines are of a hole on one atom near the clean slab's middle, which is only 6 Å under its outermost atoms, moved by their initial-state shifts to the mean of that element's atoms there.", "binding_energy_eV": {"Al 2p3/2": {"r²SCAN": 77.44, "HSE06": 77.36, "PBEsol": 77.21}, "N 1s": {"r²SCAN": 400.87, "HSE06": 400.94, "PBEsol": 400.94}}, "electronic_permittivity_in_the_slab's_middle_in_r²SCAN": 4.1, "change_of_the_vacuum_level_from_the_clean_face's_in_r²SCAN_eV": 0.09}, "lines": [{"line": "Al 2p3/2", "atom": "Al1", "which_is": "Al in C2H7AlN, bonded to N and C, and to 2 N of the surface", "atoms_like_it_with_itself": 1, "bond_lengths_ang": {"N": [1.84], "C": [2.0], "surface N": [1.93, 1.94]}, "height_over_the_clean_face's_outermost_heavy_atom_ang": 0.2, "binding_energy_eV": {"r²SCAN": 77.24, "HSE06": 77.18, "PBEsol": 77.06}, "shifts": [{"from": "the substrate's own line", "eV": {"r²SCAN": -0.2, "HSE06": -0.19, "PBEsol": -0.15}, "initial-state_part_in_r²SCAN_eV": -0.56, "final-state_part_in_r²SCAN_eV": 0.36}, {"from": "free AlEt3's Al bonded to 3 C", "eV": {"r²SCAN": -1.66, "HSE06": -1.7, "PBEsol": -1.81}, "initial-state_part_in_r²SCAN_eV": -0.44, "final-state_part_in_r²SCAN_eV": -1.22}], "in_r²SCAN": {"bader_charge_without_and_with_the_hole_e": [2.37, 2.58], "species'_gain_of_bader_electrons_with_the_hole": 0.38, "correction_for_the_hole's_images_already_included_eV": 3.96}}, {"line": "N 1s", "atom": "N2", "which_is": "N in C2H7AlN, bonded to 2 H and Al", "atoms_like_it_with_itself": 1, "bond_lengths_ang": {"H": [1.01, 1.02], "Al": [1.84]}, "hydrogen_bonds": ["accepted from N, 2.27 Å from the H", "accepted from N, 2.10 Å from the H", "donated to N, 2.23 Å from the H"], "height_over_the_clean_face's_outermost_heavy_atom_ang": 0.9, "binding_energy_eV": {"r²SCAN": 401.69, "HSE06": 401.68, "PBEsol": 401.7}, "shifts": [{"from": "the substrate's own line", "eV": {"r²SCAN": 0.82, "HSE06": 0.74, "PBEsol": 0.76}, "initial-state_part_in_r²SCAN_eV": -0.24, "final-state_part_in_r²SCAN_eV": 1.06}, {"from": "free NH3's N bonded to 3 H", "eV": {"r²SCAN": -3.83, "HSE06": -3.84, "PBEsol": -3.82}, "initial-state_part_in_r²SCAN_eV": -1.28, "final-state_part_in_r²SCAN_eV": -2.55}], "in_r²SCAN": {"bader_charge_without_and_with_the_hole_e": [-1.61, -1.4], "species'_gain_of_bader_electrons_with_the_hole": 0.19, "correction_for_the_hole's_images_already_included_eV": 4.05}}, {"line": "C 1s", "atom": "C3", "which_is": "C in C2H7AlN, bonded to 2 H, C and Al", "atoms_like_it_with_itself": 1, "bond_lengths_ang": {"H": [1.1, 1.1], "C": [1.54], "Al": [2.0]}, "height_over_the_clean_face's_outermost_heavy_atom_ang": 1.4, "binding_energy_eV": {"r²SCAN": 287.85, "HSE06": 287.9, "PBEsol": 287.92}, "shifts": [{"from": "free AlEt3's C bonded to 2 H, C and Al", "eV": {"r²SCAN": -1.51, "HSE06": -1.5, "PBEsol": -1.56}, "initial-state_part_in_r²SCAN_eV": -0.35, "final-state_part_in_r²SCAN_eV": -1.16}], "in_r²SCAN": {"bader_charge_without_and_with_the_hole_e": [-0.55, -1.29], "species'_gain_of_bader_electrons_with_the_hole": 0.15, "correction_for_the_hole's_images_already_included_eV": 4.17}}, {"line": "C 1s", "atom": "C4", "which_is": "C in C2H7AlN, bonded to 3 H and C", "atoms_like_it_with_itself": 1, "bond_lengths_ang": {"H": [1.09, 1.09, 1.09], "C": [1.54]}, "height_over_the_clean_face's_outermost_heavy_atom_ang": 2.7, "binding_energy_eV": {"r²SCAN": 289.17, "HSE06": 289.19, "PBEsol": 289.13}, "shifts": [{"from": "free AlEt3's C bonded to 3 H and C", "eV": {"r²SCAN": -1.18, "HSE06": -1.17, "PBEsol": -1.24}, "initial-state_part_in_r²SCAN_eV": -0.14, "final-state_part_in_r²SCAN_eV": -1.04}], "in_r²SCAN": {"bader_charge_without_and_with_the_hole_e": [-0.01, -1.07], "species'_gain_of_bader_electrons_with_the_hole": 0.12, "correction_for_the_hole's_images_already_included_eV": 4.42}}, {"line": "N 1s", "atom": "N5", "which_is": "surface N bonded to 2 H and Al, and to Al of the species", "atoms_like_it_with_itself": 1, "bond_lengths_ang": {"H": [1.02, 1.02], "Al": [1.88], "species Al": [1.94]}, "hydrogen_bonds": ["donated to N, 2.18 Å from the H", "donated to N, 2.19 Å from the H"], "height_over_the_clean_face's_outermost_heavy_atom_ang": 0.0, "binding_energy_eV": {"r²SCAN": 402.65, "HSE06": 402.68, "PBEsol": 402.57}, "shifts": [{"from": "the substrate's own line", "eV": {"r²SCAN": 1.78, "HSE06": 1.74, "PBEsol": 1.63}, "initial-state_part_in_r²SCAN_eV": 0.75, "final-state_part_in_r²SCAN_eV": 1.03}], "in_r²SCAN": {"bader_charge_without_and_with_the_hole_e": [-1.75, -1.49], "correction_for_the_hole's_images_already_included_eV": 3.9}}, {"line": "N 1s", "atom": "N6", "which_is": "surface N bonded to 3 Al, and to Al of the species", "atoms_like_it_with_itself": 1, "bond_lengths_ang": {"Al": [1.88, 1.88, 1.9], "species Al": [1.93]}, "height_over_the_clean_face's_outermost_heavy_atom_ang": -1.7, "binding_energy_eV": {"r²SCAN": 400.93, "HSE06": 401.0, "PBEsol": 401.0}, "shifts": [{"from": "the substrate's own line", "eV": {"r²SCAN": 0.06, "HSE06": 0.06, "PBEsol": 0.06}, "initial-state_part_in_r²SCAN_eV": -0.02, "final-state_part_in_r²SCAN_eV": 0.08}], "in_r²SCAN": {"bader_charge_without_and_with_the_hole_e": [-2.41, -1.77], "correction_for_the_hole's_images_already_included_eV": 3.73}}], "agreement_of_the_functionals": {"shifts_whose_sign_they_agree_on": 7, "shifts_whose_sign_they_disagree_on": 0, "other_shifts_within_0.1_eV_of_zero_in_one_or_more": 1, "their_mean_span": "0.07 eV, or 5% of the shifts' mean size"}, "clean_face's_top_atoms'_binding_energies_in_r²SCAN_eV": ["N bonded to 2 H and Al, 0.0 Å deep: 401.86", "Al bonded to 4 N, 1.7 Å deep: 77.46", "N bonded to H and 3 Al, 1.8 Å deep: 401.85", "N bonded to 4 Al, 2.7 Å deep: 400.91", "Al bonded to 4 N, 2.7 Å deep: 77.59"], "structure": {"about": "In Å, with z along the outward normal. The atoms with lines are numbered, and the rest of the species and the slab's nearest atoms follow.", "cell_ang": [[10.556, 0.0, 0.0], [-4.685, 8.773, 0.0], [0.0, 0.0, 27.0]], "atoms": ["Al1 0.00 0.00 0.00", "N2 -1.26 -1.11 0.76", "C3 1.52 0.32 1.27", "C4 1.02 1.09 2.51", "N5 -0.89 1.72 -0.15", "N6 0.25 -0.48 -1.85", "H 1.77 1.15 3.30", "H 0.72 2.11 2.27", "H 0.14 0.60 2.95", "H 2.43 0.81 0.90", "H 1.86 -0.66 1.60", "H -1.27 -2.11 0.60", "H -1.44 -0.97 1.75", "H -0.31 2.44 0.28", "H -1.80 1.67 0.31", "Al -1.37 -0.68 -2.79", "Al 1.31 0.76 -2.80", "Al -1.19 2.23 -1.93", "Al 1.15 -2.15 -1.88", "H 2.00 2.71 0.44", "H 2.86 1.24 -1.01", "H 3.65 -1.05 0.58", "H -3.04 -0.07 0.34", "H -2.58 -1.67 -1.00", "N -1.23 -4.19 -0.19", "H -0.33 -4.15 0.25", "H 0.95 -2.60 0.59", "H 2.50 -2.61 0.12", "H -1.93 -4.56 0.44", "N 1.56 -2.78 -0.20", "N 1.59 3.46 -0.08", "N -2.48 -1.97 -1.98", "H 1.55 4.28 0.52", "Al -1.58 -3.65 -1.89", "N 3.00 0.97 -1.99", "N 4.29 -1.24 -0.18", "N -3.67 0.60 -0.10"]}, "run_times": ["the ground state of a slab in VASP, in PBEsol and then r²SCAN and then HSE06, with its answer to a field (154 atoms): 770 s on 16 vCPUs (AMD EPYC).", "a core hole of a slab in VASP, in PBEsol and then r²SCAN and then HSE06, 6 runs (154 atoms): 391 to 626 s each on 16 vCPUs (AMD EPYC, Intel Xeon)."]}